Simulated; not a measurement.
{"series": "Guests put into the same voids of amorphous W₃₆Si₁₄N₅₀, in which only the guest changes", "guest": "Ta", "host": "amorphous W₃₆Si₁₄N₅₀", "what": "One extra Ta atom, put in turn into each cell's roomiest void and the roomiest that lies 4.5 Å or more from that, and the lowest way that was found out of the place in which it comes to rest. That can be the site of a host atom, which it has pushed away. These are single hops, often uphill or with neighbours moving too, and not a path across the film.", "method": "Plane-wave PAW DFT in our DFT code, in neutral cells at the host's own lattice, with a Gaussian smearing of 0.1 eV and no vibrational terms. r²SCAN relaxed the atoms to about 0.025 eV/Å, and ran climbing-image elastic bands to 0.06, at the one k-point (¼, ¼, ¼) and without the program's default test that a top has only one unstable direction. Its energies are single points with a search for lower electronic states, on a shifted 2×2×2 mesh, with a smooth cutoff centred on 510 eV, and are extrapolated to no smearing. PBEsol and RPBE have the same structures, scaled to the host's volume in that functional, with no relaxation or search of their own, so a very low barrier can come out negative. They start from r²SCAN's state, or for a foreign guest from V to Ni afresh, with a moment on it.", "search": "The learned potential PET-MAD-S 1.6 let the guest fall, up to six times, to any lower state that it found within 2 Å or behind a barrier under 0.3 eV. It then pulled it in up to 16 directions until it rested in a well 2 Å or more away, and relaxed up to six of those paths. r²SCAN ran up to four of the lowest. From r²SCAN's start, another learned potential then made bands to up to 32 points around the guest, and r²SCAN ran up to three of the lowest. Where r²SCAN met a lower start, both searches proposed again from there, for up to six rounds in all. r²SCAN's lowest band from the last start that moves the guest 1.8 Å or more is given, with any that ends in a well preferred.", "definitions": "The solution energy is the cell's with the guest, less the host's and that of an atom of the guest's element. Where the host relaxed to a lower state once the guest was taken out, that state is the reference (host_settled_by_eV). The barrier is the path's top over its start, and the top over the element is the sum of those two. Any settling of the glass along the path counts in its top and end. An element's reference is its crystal, relaxed in each functional: body-centred cubic Ta. A rate is (kT/h) exp(−barrier/kT), with that prefactor assumed, for a guest that is already at the start. It ignores the hop back, and so is no rate of diffusion. Neighbours lie within 0.45 Å of the sum of the two covalent radii. Charges and volumes are Bader's, and are null where the program warned of unstable basins at or beside the guest, and for Be, whose charges proved erratic. Moments are Hirshfeld's, and in a host that is otherwise no magnet a small one on the cell alone may be an artefact. atoms_near lists those within 3.6 Å of the guest, by their x, y and z from it in Å. band is at the one k-point, and gives each image's distance of the guest from its start in Å, and its energy in eV. Of the other bands, an unfinished one was usually stopped as too high, so its top is no saddle, and one to no well ends under 0.05 eV below its top. band's_warnings are the program's own codes. estimated_change_at_a_relaxed_volume_eV comes from the pressures and the bulk modulus, and isn't included in any value.", "lab_check": "This missed its check. It rests on three loose measurements of Cu's activation energy, with a mark of 25% on average. The last probably includes the energy of solution, and our mean top over the element is 58% under it. We found no value that we could use for amorphous Ta–N, Ta–Si–N, Ti–Si–N, W–N or a carbide. In 32 scored cases in metallic glasses the same barrier was on average 53% off, and too low in all. So these single hops' barriers and rates shouldn't be taken for those of long-range diffusion. No solution energy was checked.", "known_errors": "Sites differ, so in nitrides and carbides a case's mean solution energy has a standard error of about 0.24 eV (34% of its typical size), and its mean barrier one of 0.23 eV (18%). In other hosts those are 0.16 eV (26%) and 0.18 eV (16%). A missed path leaves a barrier too high, and a missed site leaves a solution energy too high and usually its barrier too low. A settling of the glass that no run exposed counts as binding, and leaves a solution energy too low. The later rounds of the search lowered the first round's top by over 0.1 eV in 161 of 791 voids. In 5% of hops the motion across the top is chiefly the host's, so the barrier of the guest's own step may differ. In 15 cases, a search twice as hard from another seed moved 90 solution energies by a mean of 0.24 eV (31% of their mean size): 22 down and 14 up by over 0.1 eV, and at worst by 2.0. It moved 88 barriers by a mean of 0.29 eV (22% of their mean size): 22 down and 24 up by over 0.1 eV, and at worst by 2.5. It moved those 15 cases' mean barriers by a mean of 0.16 eV (12% of their mean size). Going from the one k-point to the mesh moved 1309 barriers of voids and vacancies by a mean of 0.05 eV (5% of their mean size), and a 3×3×3 mesh then moved 16 voids' barriers by a mean of 0.02 eV (1% of their mean size). VASP's r²SCAN, on the same structures, differed from 23 barriers by a mean of 0.005 eV (0.5% of their mean size). The test of a top's order left 13 voids' barriers unchanged, 12 of them in metallic glasses. Three more, in trial cells of nitrides, gave no comparison, as the repeat found a lower start. No larger cell was tried.", "the_host": {"cells": "3 periodic cells with no surface, chosen from four or five for a low energy and no strong Bragg peak, though so small a cell can be partly ordered or demixed. Learned potentials quenched them from the melt (NEP89, under 1 GPa, at about 100 K/ps; PET-MAD-S 1.6 at about 200 K/ps), with springs to keep hot anions from pairing. The learned PET-MAD-S 1.6 annealed each briefly and kept whichever of 410 or more local disturbances, swaps of unlike atoms among them, lowered it, and r²SCAN relaxed it to about zero stress. Such a glass can still settle further, and a deposited film can be more porous, less pure or crystalline.", "atoms_in_a_cell": {"N": 56, "Si": 16, "W": 40}, "in_r²SCAN_without_spin": {"density_g_cm3": 10.64, "one_cell's_rough_bulk_modulus_GPa": 210, "states_at_the_Fermi_level_per_eV_and_atom": 0.23}}, "over_the_voids": {"solution_energy_eV": {"count": 6, "mean": {"r²SCAN": -1.48, "PBEsol": -1.61, "RPBE": -0.92}, "r²SCAN's_range": [0.27], "r²SCAN's_standard_error": 0.53, "methods'_agreement_beyond_0.05_eV": {"on_each_member's_sign": {"agree": 4, "disagree": 1, "too_close_to_tell": 1}, "on_each_pair's_order": {"agree": 14, "disagree": 0, "too_close_to_tell": 1}}}, "barrier_eV": {"count": 6, "mean": {"r²SCAN": 1.86, "PBEsol": 1.87, "RPBE": 1.71}, "r²SCAN's_range": [1.14, 3.11], "r²SCAN's_standard_error": 0.28, "methods'_agreement_beyond_0.05_eV": {"on_each_member's_sign": {"agree": 6, "disagree": 0}, "on_each_pair's_order": {"agree": 14, "disagree": 0, "too_close_to_tell": 1}}}, "top_over_the_element_eV": {"count": 6, "mean": {"r²SCAN": 0.37, "PBEsol": 0.26, "RPBE": 0.79}, "r²SCAN's_range": [-1.27, 2.14], "r²SCAN's_standard_error": 0.49, "methods'_agreement_beyond_0.05_eV": {"on_each_member's_sign": {"agree": 5, "disagree": 1}, "on_each_pair's_order": {"agree": 15, "disagree": 0}}}}, "voids": [{"cell": 1, "doubts": ["Some of these results are doubtful; see the notes after them."], "solution_energy_eV": {"r²SCAN": -0.56, "PBEsol": -0.71, "RPBE": 0.01}, "barrier_eV": {"r²SCAN": 1.75, "PBEsol": 1.78, "RPBE": 1.63}, "top_over_the_element_eV": {"r²SCAN": 1.18, "PBEsol": 1.07, "RPBE": 1.64}, "end_over_start_eV": {"r²SCAN": 1.43, "PBEsol": 1.65, "RPBE": 1.28}, "log10_of_the_hop's_rate_per_s": {"100 °C": {"r²SCAN": -10.7, "PBEsol": -11.1, "RPBE": -9.2, "spread": 1.9}, "400 °C": {"r²SCAN": 0.1, "PBEsol": -0.2, "RPBE": 0.9, "spread": 1.1}}, "in_r²SCAN": {"start's_distance_from_the_void_Å": 2.7, "at_the_start": {"neighbours": {"N": {"count": 5, "shortest_Å": 1.97, "mean_Å": 2.15}, "W": {"count": 5, "shortest_Å": 2.8, "mean_Å": 3.18}}, "charge_e": 2.23, "volume_Å³": 13.3, "moment_μB": 0.0}, "host_atoms_displaced_over_1_Å_at_the_start": {}, "rise_in_the_cell's_pressure_on_insertion_GPa": -0.67, "estimated_change_at_a_relaxed_volume_eV": {"solution_energy": -0.01, "barrier": -0.01}, "at_the_top": {"neighbours": {"N": {"count": 4, "shortest_Å": 1.86, "mean_Å": 2.16}, "Si": {"count": 1, "shortest_Å": 2.99, "mean_Å": 2.99}, "W": {"count": 5, "shortest_Å": 3.03, "mean_Å": 3.43}}, "charge_e": 2.24, "volume_Å³": 15.0, "moment_μB": 0.0}, "moving_most_across_the_top": "N, 2.8 Å from the guest", "at_the_end": {"neighbours": {"N": {"count": 5, "shortest_Å": 2.01, "mean_Å": 2.2}, "Si": {"count": 2, "shortest_Å": 2.8, "mean_Å": 3.0}, "W": {"count": 5, "shortest_Å": 2.54, "mean_Å": 3.1}}, "charge_e": 1.95, "volume_Å³": 14.1, "moment_μB": 0.0, "cell's_moment_μB": 0.2}, "jump_Å": 3.06, "neighbours_left_behind": 7, "other_atoms_that_moved_over_1_Å": [], "band": [[0.0, 0.0], [0.3, 0.15], [1.5, 1.76], [1.6, 1.68], [1.9, 1.85], [1.8, 0.88], [1.7, 0.83], [1.9, 0.99], [2.6, 1.78], [3.0, 1.7], [3.1, 1.46]], "band's_warnings": ["neb_end_point"], "other_bands'_tops_eV": ["2.23", "2.26", "2.49 (unfinished)", "2.53 (unfinished)"], "moved_with_spin": false, "rise_in_the_cell's_pressure_from_start_to_top_GPa": -0.32}, "notes_on_the_results": {"doubts": ["The motion across the top is chiefly that of other atoms, so the barrier of the hopping atom's own step may differ."]}}, {"cell": 1, "barrier_eV": {"r²SCAN": 1.87, "PBEsol": 2.09, "RPBE": 1.59}, "end_over_start_eV": {"r²SCAN": 1.28, "PBEsol": 1.43, "RPBE": 0.99}, "log10_of_the_hop's_rate_per_s": {"100 °C": {"r²SCAN": -12.3, "PBEsol": -15.3, "RPBE": -8.6, "spread": 6.7}, "400 °C": {"r²SCAN": -0.8, "PBEsol": -2.5, "RPBE": 1.2, "spread": 3.7}}, "in_r²SCAN": {"start's_distance_from_the_void_Å": 0.4, "at_the_start": {"neighbours": {"N": {"count": 5, "shortest_Å": 1.96, "mean_Å": 2.19}, "Si": {"count": 3, "shortest_Å": 2.81, "mean_Å": 3.05}, "W": {"count": 4, "shortest_Å": 2.76, "mean_Å": 2.96}}, "charge_e": 1.86, "volume_Å³": 12.3, "moment_μB": 0.0}, "host_atoms_displaced_over_1_Å_at_the_start": {}, "rise_in_the_cell's_pressure_on_insertion_GPa": -0.03, "estimated_change_at_a_relaxed_volume_eV": {"solution_energy": 0.0, "barrier": -0.03}, "at_the_top": {"neighbours": {"N": {"count": 5, "shortest_Å": 2.04, "mean_Å": 2.42}, "Si": {"count": 3, "shortest_Å": 2.7, "mean_Å": 2.88}, "W": {"count": 5, "shortest_Å": 2.58, "mean_Å": 2.93}}, "charge_e": 1.45, "volume_Å³": 14.6, "moment_μB": 0.0, "atoms_near": "N 1.39 0.80 1.27; N -1.80 -0.37 -1.23; W 2.47 0.54 -0.52; N 0.54 -0.93 -2.35; N 0.87 1.70 -1.76; N -0.62 -2.54 -0.36; W -0.60 -1.90 1.82; Si -0.85 -1.78 -1.84; Si -2.63 -0.84 0.32; W 0.13 0.93 2.76; W 2.13 -1.13 1.81; Si 0.60 0.62 -3.03; N 0.27 3.19 0.71; W -1.48 2.82 1.29; N -1.04 -0.63 3.22"}, "moving_most_across_the_top": "the guest", "at_the_end": {"neighbours": {"N": {"count": 5, "shortest_Å": 2.07, "mean_Å": 2.16}, "Si": {"count": 2, "shortest_Å": 2.67, "mean_Å": 2.92}, "W": {"count": 7, "shortest_Å": 2.66, "mean_Å": 2.88}}, "charge_e": 1.7, "volume_Å³": 11.0, "moment_μB": 0.0}, "jump_Å": 3.53, "neighbours_left_behind": 8, "other_atoms_that_moved_over_1_Å": [], "band": [[0.0, 0.0], [0.2, 0.77], [0.4, 1.14], [1.1, 1.9], [1.6, 1.65], [1.9, 1.57], [2.6, 1.44], [3.2, 1.25], [3.1, 1.24], [3.2, 1.43], [3.5, 1.28]], "band's_warnings": ["neb_electronic_states", "neb_end_point"], "other_bands'_tops_eV": ["1.90", "2.18 (unfinished)", "2.34 (unfinished)", "2.56 (unfinished)", "2.61 (unfinished)", "2.66 (unfinished)"], "moved_with_spin": false, "rise_in_the_cell's_pressure_from_start_to_top_GPa": 1.27}}, {"cell": 2, "took_the_site_of_a_host_atom": "W", "solution_energy_eV": {"r²SCAN": -1.41, "PBEsol": -1.35, "RPBE": -0.66}, "barrier_eV": {"r²SCAN": 1.34, "PBEsol": 1.31, "RPBE": 1.28}, "top_over_the_element_eV": {"r²SCAN": -0.07, "PBEsol": -0.05, "RPBE": 0.62}, "end_over_start_eV": {"r²SCAN": 1.14, "PBEsol": 1.07, "RPBE": 1.22}, "log10_of_the_hop's_rate_per_s": {"100 °C": {"r²SCAN": -5.2, "PBEsol": -4.8, "RPBE": -4.4, "spread": 0.8}, "400 °C": {"r²SCAN": 3.1, "PBEsol": 3.4, "RPBE": 3.6, "spread": 0.5}}, "in_r²SCAN": {"start's_distance_from_the_void_Å": 2.2, "at_the_start": {"neighbours": {"N": {"count": 5, "shortest_Å": 2.05, "mean_Å": 2.15}, "Si": {"count": 3, "shortest_Å": 2.73, "mean_Å": 2.91}, "W": {"count": 5, "shortest_Å": 2.87, "mean_Å": 3.13}}, "charge_e": 2.19, "volume_Å³": 11.8, "moment_μB": 0.0}, "host_atoms_displaced_over_1_Å_at_the_start": {"W": 1}, "rise_in_the_cell's_pressure_on_insertion_GPa": 0.11, "estimated_change_at_a_relaxed_volume_eV": {"solution_energy": 0.0, "barrier": 0.0}, "at_the_top": {"neighbours": {"N": {"count": 5, "shortest_Å": 2.03, "mean_Å": 2.18}, "Si": {"count": 4, "shortest_Å": 2.72, "mean_Å": 2.97}, "W": {"count": 2, "shortest_Å": 2.78, "mean_Å": 3.25}}, "charge_e": 2.23, "volume_Å³": 13.2, "moment_μB": 0.0}, "moving_most_across_the_top": "the guest", "at_the_end": {"neighbours": {"N": {"count": 5, "shortest_Å": 2.14, "mean_Å": 2.2}, "Si": {"count": 3, "shortest_Å": 2.86, "mean_Å": 3.0}, "W": {"count": 4, "shortest_Å": 2.72, "mean_Å": 3.21}}, "charge_e": 2.1, "volume_Å³": 13.1, "moment_μB": 0.0}, "jump_Å": 2.14, "neighbours_left_behind": 7, "other_atoms_that_moved_over_1_Å": [], "band": [[0.0, 0.0], [0.5, 0.58], [1.1, 1.27], [1.5, 1.01], [1.5, 0.86], [1.5, 0.7], [1.5, 0.65], [1.7, 0.95], [2.0, 1.14], [2.1, 1.25], [2.1, 1.11]], "band's_warnings": ["neb_end_point"], "other_bands'_tops_eV": ["1.27", "1.27", "1.94 (unfinished)", "4.74 (unfinished)"], "moved_with_spin": false, "rise_in_the_cell's_pressure_from_start_to_top_GPa": -0.01}}, {"cell": 2, "solution_energy_eV": {"r²SCAN": -1.44, "PBEsol": -1.77, "RPBE": -1.06}, "barrier_eV": {"r²SCAN": 1.94, "PBEsol": 2.24, "RPBE": 2.34}, "top_over_the_element_eV": {"r²SCAN": 0.5, "PBEsol": 0.47, "RPBE": 1.28}, "end_over_start_eV": {"r²SCAN": 1.45, "PBEsol": 1.29, "RPBE": 1.57}, "log10_of_the_hop's_rate_per_s": {"100 °C": {"r²SCAN": -13.3, "PBEsol": -17.4, "RPBE": -18.8, "spread": 5.5}, "400 °C": {"r²SCAN": -1.4, "PBEsol": -3.7, "RPBE": -4.4, "spread": 3.0}}, "in_r²SCAN": {"start's_distance_from_the_void_Å": 1.3, "at_the_start": {"neighbours": {"N": {"count": 5, "shortest_Å": 2.04, "mean_Å": 2.19}, "Si": {"count": 1, "shortest_Å": 2.61, "mean_Å": 2.61}, "W": {"count": 8, "shortest_Å": 2.91, "mean_Å": 3.19}}, "charge_e": 1.96, "volume_Å³": 12.6, "moment_μB": 0.0, "cell's_moment_μB": 0.4}, "host_atoms_displaced_over_1_Å_at_the_start": {}, "rise_in_the_cell's_pressure_on_insertion_GPa": 0.72, "estimated_change_at_a_relaxed_volume_eV": {"solution_energy": -0.01, "barrier": 0.0}, "at_the_top": {"neighbours": {"N": {"count": 4, "shortest_Å": 1.87, "mean_Å": 2.0}, "Si": {"count": 2, "shortest_Å": 2.97, "mean_Å": 3.07}, "W": {"count": 8, "shortest_Å": 3.05, "mean_Å": 3.23}}, "charge_e": 2.2, "volume_Å³": 12.0, "moment_μB": 0.0, "cell's_moment_μB": 0.7}, "moving_most_across_the_top": "W, 3.2 Å from the guest", "at_the_end": {"neighbours": {"N": {"count": 5, "shortest_Å": 1.93, "mean_Å": 2.06}, "Si": {"count": 1, "shortest_Å": 3.19, "mean_Å": 3.19}, "W": {"count": 7, "shortest_Å": 2.79, "mean_Å": 3.15}}, "charge_e": 2.26, "volume_Å³": 11.2, "moment_μB": 0.0}, "jump_Å": 2.04, "neighbours_left_behind": 6, "other_atoms_that_moved_over_1_Å": ["W 2.0", "N 1.1"], "band": [[0.0, 0.0], [0.1, 0.26], [0.3, 0.62], [0.7, 0.8], [0.9, 0.75], [1.3, 1.12], [1.5], [1.5, 1.63], [1.8, 1.52], [2.0, 1.33], [2.0, 1.32]], "other_bands'_tops_eV": ["3.77 (unfinished)", "4.68 (unfinished)"], "moved_with_spin": false, "rise_in_the_cell's_pressure_from_start_to_top_GPa": -0.95}}, {"cell": 3, "doubts": ["Some of these results are doubtful; see the notes after them."], "solution_energy_eV": {"r²SCAN": -2.41, "PBEsol": -2.37, "RPBE": -1.6}, "barrier_eV": {"r²SCAN": 1.14, "PBEsol": 0.96, "RPBE": 0.61}, "top_over_the_element_eV": {"r²SCAN": -1.27, "PBEsol": -1.41, "RPBE": -0.99}, "end_over_start_eV": {"r²SCAN": 0.96, "PBEsol": 0.64, "RPBE": 0.41}, "log10_of_the_hop's_rate_per_s": {"100 °C": {"r²SCAN": -2.5, "PBEsol": -0.1, "RPBE": 4.7, "spread": 7.2}, "400 °C": {"r²SCAN": 4.6, "PBEsol": 6.0, "RPBE": 8.6, "spread": 4.0}}, "host_settled_by_eV": {"r²SCAN": 0.79}, "in_r²SCAN": {"start's_distance_from_the_void_Å": 0.6, "at_the_start": {"neighbours": {"N": {"count": 5, "shortest_Å": 1.95, "mean_Å": 2.18}, "W": {"count": 9, "shortest_Å": 2.88, "mean_Å": 3.4}}, "charge_e": 2.3, "volume_Å³": 12.5, "moment_μB": 0.0}, "host_atoms_displaced_over_1_Å_at_the_start": {}, "rise_in_the_cell's_pressure_on_insertion_GPa": -0.55, "estimated_change_at_a_relaxed_volume_eV": {"solution_energy": 0.01, "barrier": -0.08}, "at_the_top": {"neighbours": {"N": {"count": 4, "shortest_Å": 2.04, "mean_Å": 2.29}, "Si": {"count": 2, "shortest_Å": 2.72, "mean_Å": 2.8}, "W": {"count": 7, "shortest_Å": 2.78, "mean_Å": 3.11}}, "charge_e": 1.7, "volume_Å³": 14.0, "moment_μB": 0.0, "atoms_near": "N -2.02 0.08 0.25; N 1.98 -0.27 -0.87; N 1.17 1.89 0.29; N -0.85 -1.92 -1.70; Si 0.18 -0.73 2.62; W -1.55 1.07 2.05; W -0.44 -2.77 0.01; Si 2.38 1.40 -0.82; W 2.16 -1.96 0.49; W -0.55 3.01 0.47; N -0.27 -2.36 2.11; N -1.54 0.36 -2.84; W -2.19 -1.61 1.80; W 1.28 1.99 2.29; N -0.64 2.93 -1.67; W -3.34 -0.85 -0.87"}, "moving_most_across_the_top": "the guest", "at_the_end": {"neighbours": {"N": {"count": 3, "shortest_Å": 2.04, "mean_Å": 2.1}, "Si": {"count": 2, "shortest_Å": 2.7, "mean_Å": 2.72}, "W": {"count": 7, "shortest_Å": 2.74, "mean_Å": 3.01}}, "charge_e": 1.65, "volume_Å³": 13.3, "moment_μB": 0.0}, "jump_Å": 1.93, "neighbours_left_behind": 7, "other_atoms_that_moved_over_1_Å": [], "band": [[0.0, 0.0], [0.1, 0.07], [0.2, 0.06], [0.2, 0.03], [0.2, 0.16], [0.7, 0.75], [1.2, 1.05], [1.6, 1.04], [1.9, 0.87], [1.9, 0.85], [1.9, 0.94]], "band's_warnings": ["neb_end_point"], "other_bands'_tops_eV": ["1.57 (unfinished)", "1.66 (unfinished)", "2.16 (unfinished)", "2.60 (unfinished)", "2.73 (unfinished)"], "moved_with_spin": false, "rise_in_the_cell's_pressure_from_start_to_top_GPa": 1.81}, "notes_on_the_results": {"doubts": ["The host settled by 0.8 eV around this guest, so its cell is no longer quite the one that other guests met."]}}, {"cell": 3, "barrier_eV": {"r²SCAN": 3.11, "PBEsol": 2.83, "RPBE": 2.83}, "end_over_start_eV": {"r²SCAN": 2.79, "PBEsol": 2.71, "RPBE": 2.44}, "log10_of_the_hop's_rate_per_s": {"100 °C": {"r²SCAN": -29.1, "PBEsol": -25.3, "RPBE": -25.3, "spread": 3.8}, "400 °C": {"r²SCAN": -10.1, "PBEsol": -8.0, "RPBE": -8.0, "spread": 2.1}}, "in_r²SCAN": {"start's_distance_from_the_void_Å": 3.1, "at_the_start": {"neighbours": {"N": {"count": 5, "shortest_Å": 2.01, "mean_Å": 2.11}, "Si": {"count": 2, "shortest_Å": 2.85, "mean_Å": 2.87}, "W": {"count": 6, "shortest_Å": 2.77, "mean_Å": 3.24}}, "charge_e": 2.33, "volume_Å³": 11.0, "moment_μB": 0.0}, "host_atoms_displaced_over_1_Å_at_the_start": {"W": 3}, "rise_in_the_cell's_pressure_on_insertion_GPa": 0.37, "estimated_change_at_a_relaxed_volume_eV": {"solution_energy": 0.0, "barrier": -0.01}, "at_the_top": {"neighbours": {"N": {"count": 6, "shortest_Å": 1.96, "mean_Å": 2.3}, "Si": {"count": 2, "shortest_Å": 2.6, "mean_Å": 2.64}, "W": {"count": 5, "shortest_Å": 2.8, "mean_Å": 3.22}}, "charge_e": 2.13, "volume_Å³": 12.1, "moment_μB": 0.0, "atoms_near": "N -1.12 1.28 -0.97; N 1.86 -0.70 0.35; N -1.29 0.52 1.80; N -0.22 -1.80 1.49; N 0.90 1.97 1.07; Si -1.82 -1.20 1.41; Si 1.38 -1.30 1.90; W 0.49 2.61 -0.90; N 0.73 -0.72 -2.62; W -2.66 -0.16 -0.97; N 1.32 0.09 3.01; N -0.56 -3.09 -1.03; W -0.16 1.80 2.93; N 2.94 0.86 -1.56; W 3.47 0.38 0.23; W -1.08 -1.70 -2.90"}, "moving_most_across_the_top": "the guest", "at_the_end": {"neighbours": {"N": {"count": 6, "shortest_Å": 2.03, "mean_Å": 2.19}, "Si": {"count": 2, "shortest_Å": 2.58, "mean_Å": 2.73}, "W": {"count": 7, "shortest_Å": 2.84, "mean_Å": 3.26}}, "charge_e": 2.31, "volume_Å³": 11.3, "moment_μB": 0.0}, "jump_Å": 2.11, "neighbours_left_behind": 6, "other_atoms_that_moved_over_1_Å": ["N 1.3"], "band": [[0.0, 0.0], [0.1, 0.09], [1.2, 3.0], [1.8, 2.71], [2.0, 2.57], [1.9, 2.59], [2.0, 2.43], [2.1, 2.72]], "band's_warnings": ["neb_end_point"], "other_bands'_tops_eV": ["3.07", "3.11", "3.70 (to no well)", "4.78 (unfinished)", "4.93 (unfinished)"], "moved_with_spin": false, "rise_in_the_cell's_pressure_from_start_to_top_GPa": 0.5}}], "run_times": ["a search for paths on the learned potential PET-MAD-S 1.6 (113 atoms): 3,760 s on 16 vCPUs (AMD EPYC).", "r²SCAN relaxations and elastic bands in our DFT code, for a guest in a void, 23 runs (113 atoms): 28 to 209 s each on one H100.", "searches for saddles and their ends with a learned potential, and not DFT, 12 runs (113 atoms): 62 to 209 s each on one shared H100.", "searches for lower electronic states, and single points in r²SCAN, PBEsol and RPBE, in our DFT code, 8 runs (112 to 113 atoms): 33 to 127 s each on one H100.", "a search for paths on the learned potential PET-MAD-S 1.6, 5 runs (113 atoms): 1,314 to 2,701 s each on 4 vCPUs (AMD EPYC).", "r²SCAN relaxation of an element's crystal in our DFT code (1 atoms): 11 s on 8 vCPUs (AMD EPYC).", "PBEsol relaxation of an element's crystal in our DFT code (1 atoms): 8 s on 8 vCPUs (AMD EPYC).", "RPBE relaxation of an element's crystal in our DFT code (1 atoms): 9 s on 8 vCPUs (AMD EPYC).", "searches for lower electronic states, and single points in r²SCAN, PBEsol and RPBE, in our DFT code, 2 runs (112 atoms): 36 to 47 s each on one H200."]}